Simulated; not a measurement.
{"material": "amorphous SiO₂/largely crystalline HfO₂ with an oxide layer of 75% La and 25% Ga", "family": "dipole layers between amorphous silica and largely crystalline hafnia", "design": {"dopant": "La", "codopant": "Ga", "share": 25}, "added_cations_1e14_per_cm2": {"Ga": 1.81, "La": 5.44}, "method": "Learned potentials made this structure. NEP89 quenched the two films, and PET-MAD relaxed them, and then, with every mass set to 25 u, melted the middle of the stack at 5000 K, held it at 3200 K for 4.5 ps, cooled it to 1400 K in 9 ps and then to 100 K, and relaxed it. r²SCAN at 500 eV (PAW, Γ point, dipole correction) then relaxed it for up to 12 steps, towards 0.12 eV/Å. Atoms tagged 0 stayed where the potentials put them, and those tagged 2 moved as one body. The undoped stacks' and crystalline oxides' values were calculated beforehand in the DFT code, with the same PAW files. A threshold shift is the vacuum step of a blank, which is the same stack with a layer of HfO₂, less this stack's.", "check_against_measurements": "This method missed its check: for six elements, differences between mean shifts were 0.32 V off, where 0.25 was allowed and predicting no change gives 0.44. That supports a large change's direction, and not its size. The other quantities are unchecked. No measured shift was compared for Ga.", "limits": "There is no silicon channel, gate metal or fixed charge, and the layer was put at the interface by hand. The potentials have no explicit long-range electrostatics. PET-MAD's energies favour large dipoles more than r²SCAN's do, so it probably exaggerates differences between layers. The slab's free faces can set its gap. The melt's height is fixed by an assumed volume for each oxide, which the added thickness mostly repeats.", "note": "This is one small glass. Its step scatters from glass to glass by 0.6 to 1.2 V, depending on the layer, so only the mean of many is a prediction. A state's shares are as the DFT code divides it among the atoms, and another division would give other shares.", "zero_of_the_shifts": "The blank only adds HfO₂ to HfO₂, which should shift nothing, yet its vacuum step lies 0.26 ± 0.05 V from that of the stack with no layer, for an unknown cause. So the zero of these shifts is unsure by about that much, and those from the blank were mostly more negative than the measured ones.", "threshold_shift_of_all_cells_V": {"mean": -0.557, "standard_error": 0.062, "cells": 128, "mean_from_the_stack_with_no_layer": -0.292}, "r2SCAN": {"vacuum_step_hafnia_less_silica_eV": -2.095, "slab_gap_eV": 4.011, "highest_filled_state_shares": {"O": 0.91, "Si": 0.0, "Hf": 0.01, "Ga": 0.0, "La": 0.07}, "lowest_empty_state_shares": {"O": 0.39, "Si": 0.0, "Hf": 0.6, "Ga": 0.0, "La": 0.0}, "threshold_shift_V": 0.673, "largest_force_left_eV_per_angstrom": 0.074, "dopants": {"Ga": {"effective_coordination_number": 4.56, "oxygen_bond_angstrom": 1.899, "share_of_its_oxygens_on_Si": 0.22, "share_of_its_oxygens_on_Hf": 0.78}, "La": {"effective_coordination_number": 5.34, "oxygen_bond_angstrom": 2.418, "share_of_its_oxygens_on_Si": 0.45, "share_of_its_oxygens_on_Hf": 0.55}}, "Si_O_Si_bridges": 43, "oxygens_on_one_Si": 10, "O_O_bonds": 0}, "structure_from_the_learned_potentials": {"cell_angstrom": [10.5, 10.5, 29.0], "elements": "O O Si O O O O O O Si Si O Si Si Si O O O Si O O O Si O O O Si Si O O Si O O O Si O Si O O Si O O O O O Si O Si O Si Si O O Si Si Si O O O O O Si O O O O Si Si O O O O Hf Hf O Hf O O Hf O Hf O O Hf Hf O Hf O Hf O O O O O O Hf O O O O O Hf O Hf O O Hf Hf O O Hf O O O O O O O O O Hf O O O O Hf O O Hf Hf Hf O O Hf O Hf Hf O O O O O Hf O O O O O Ga La La La O La Ga O O O O La La O O O", "tags": "10000100011111010100010000011110100100011101110110011100100100010010101011121212111122212122221111112211112121212221212212112212111122222222112211111111111111111111", "positions_angstrom": [[5.43, 4.326, 10.042], [2.27, 1.735, 8.236], [4.449, 5.534, 6.039], [8.019, 7.15, 5.046], [8.524, 3.012, 6.27], [10.171, 5.313, 10.202], [5.318, 6.712, 5.298], [0.569, 9.319, 8.486], [6.514, 10.289, 7.536], [2.76, 0.732, 9.427], [2.492, 7.85, 11.769], [5.746, 8.504, 9.462], [3.443, 5.795, 14.035], [0.604, 1.5, 11.478], [6.81, 8.898, 8.354], [8.676, 4.581, 14.714], [5.598, 1.404, 5.673], [8.328, 9.054, 8.981], [6.651, 0.181, 5.938], [6.735, 7.722, 7.244], [9.37, 0.597, 7.69], [4.523, 1.314, 12.853], [8.494, 4.187, 7.383], [1.124, 5.967, 8.162], [9.398, 8.479, 6.737], [2.342, 7.92, 7.015], [1.857, 1.486, 6.648], [9.479, 3.849, 10.021], [4.051, 1.186, 10.251], [1.557, 8.796, 12.631], [10.068, 5.226, 14.124], [7.057, 4.287, 8.084], [1.803, 2.441, 12.18], [2.818, 5.676, 5.945], [5.484, 4.293, 8.428], [3.164, 6.771, 12.804], [4.62, 2.615, 6.171], [8.17, 0.663, 5.501], [8.886, 5.684, 6.967], [5.403, 8.612, 11.041], [0.081, 0.631, 12.709], [6.094, 7.471, 11.884], [1.88, 10.378, 6.416], [3.771, 8.659, 11.194], [10.158, 2.546, 10.703], [1.172, 5.798, 9.837], [4.791, 5.529, 7.634], [1.722, 4.059, 12.281], [5.889, 10.092, 11.478], [1.972, 9.331, 7.65], [1.638, 6.504, 6.695], [8.016, 4.051, 10.636], [0.255, 4.404, 12.882], [6.511, 3.677, 11.122], [9.27, 1.555, 6.366], [6.573, 7.714, 5.624], [1.679, 7.179, 10.51], [0.367, 1.914, 6.09], [4.869, 4.063, 5.439], [6.371, 2.065, 11.029], [4.868, 2.918, 7.773], [9.285, 6.987, 6.085], [3.149, 9.836, 8.642], [6.303, 4.136, 12.628], [9.59, 3.572, 8.411], [6.321, 9.27, 5.152], [5.193, 1.037, 11.402], [9.541, 9.507, 7.993], [1.506, 0.59, 10.464], [3.066, 2.214, 5.851], [2.011, 4.682, 10.784], [0.346, 6.641, 5.693], [4.902, 7.172, 19.517], [8.286, 4.809, 19.823], [10.11, 0.386, 20.209], [3.121, 0.832, 22.417], [6.565, 0.672, 20.305], [8.371, 9.923, 21.938], [4.754, 10.35, 19.588], [6.62, 7.518, 23.951], [10.14, 2.034, 18.285], [1.093, 2.926, 17.127], [10.136, 5.983, 20.251], [4.775, 3.792, 19.855], [10.12, 6.079, 22.428], [3.117, 4.705, 23.902], [8.374, 3.415, 23.524], [4.746, 7.44, 17.481], [4.872, 8.666, 23.522], [6.162, 8.827, 19.362], [1.372, 7.195, 22.136], [4.869, 1.95, 22.131], [4.871, 7.198, 22.133], [3.119, 9.956, 23.885], [3.295, 1.538, 15.539], [8.178, 9.985, 19.831], [1.326, 0.768, 18.247], [2.81, 3.354, 19.384], [8.371, 0.722, 18.224], [9.683, 7.915, 16.442], [10.119, 7.518, 23.951], [3.121, 6.078, 22.428], [3.072, 0.703, 20.366], [1.44, 4.771, 19.812], [4.954, 5.231, 18.59], [1.052, 8.448, 18.697], [6.62, 6.082, 22.425], [3.004, 1.892, 17.46], [10.125, 2.265, 23.944], [6.298, 1.197, 16.081], [8.371, 8.669, 23.523], [6.293, 3.876, 16.567], [8.376, 4.674, 21.945], [1.375, 1.949, 22.126], [1.366, 9.921, 21.938], [4.89, 2.097, 18.594], [6.623, 9.961, 23.894], [3.817, 10.431, 17.781], [4.876, 9.922, 21.939], [10.126, 4.707, 23.902], [1.508, 9.997, 19.824], [3.121, 2.262, 23.951], [6.87, 3.429, 19.542], [1.278, 5.725, 18.017], [4.866, 4.671, 21.945], [4.87, 3.414, 23.526], [8.642, 5.598, 17.996], [6.621, 4.708, 23.896], [6.85, 2.135, 17.658], [10.082, 7.131, 18.173], [4.925, 5.596, 16.553], [3.182, 5.877, 20.338], [8.369, 7.198, 22.134], [10.123, 0.83, 22.418], [6.621, 2.268, 23.947], [1.371, 8.665, 23.522], [6.621, 0.832, 22.419], [3.123, 7.515, 23.954], [10.12, 9.959, 23.893], [8.372, 1.949, 22.131], [3.519, 8.662, 19.765], [6.832, 6.324, 16.066], [1.374, 3.414, 23.524], [1.371, 4.67, 21.943], [2.799, 4.38, 13.483], [10.162, 3.454, 19.648], [8.683, 3.038, 17.234], [1.496, 9.582, 15.281], [8.013, 4.724, 16.442], [7.102, 6.367, 13.508], [5.216, 2.709, 14.592], [7.299, 8.562, 16.621], [9.587, 6.635, 13.486], [2.406, 0.38, 13.648], [1.702, 4.601, 16.543], [6.671, 6.071, 20.332], [3.482, 3.995, 16.588], [0.632, 5.356, 15.311], [4.964, 5.361, 14.429], [2.612, 8.546, 16.882], [10.044, 8.817, 14.092], [7.727, 8.601, 14.535], [3.098, 6.435, 15.516], [8.704, 8.337, 18.953]]}, "structure_after_r2SCAN": {"cell_angstrom": [10.5, 10.5, 29.0], "elements": "O O Si O O O O O O Si Si O Si Si Si O O O Si O O O Si O O O Si Si O O Si O O O Si O Si O O Si O O O O O Si O Si O Si Si O O Si Si Si O O O O O Si O O O O Si Si O O O O Hf Hf O Hf O O Hf O Hf O O Hf Hf O Hf O Hf O O O O O O Hf O O O O O Hf O Hf O O Hf Hf O O Hf O O O O O O O O O Hf O O O O Hf O O Hf Hf Hf O O Hf O Hf Hf O O O O O Hf O O O O O Ga La La La O La Ga O O O O La La O O O", "tags": "10000100011111010100010000011110100100011101110110011100100100010010101011121212111122212122221111112211112121212221212212112212111122222222112211111111111111111111", "positions_angstrom": [[5.437, 4.375, 10.04], [2.27, 1.735, 8.236], [4.449, 5.534, 6.039], [8.019, 7.15, 5.046], [8.524, 3.012, 6.27], [10.24, 5.395, 10.194], [5.318, 6.712, 5.298], [0.569, 9.319, 8.486], [6.514, 10.289, 7.536], [2.822, 0.755, 9.412], [2.464, 8.049, 11.63], [5.693, 8.515, 9.413], [3.556, 6.04, 13.865], [0.695, 1.662, 11.455], [6.81, 8.898, 8.354], [8.84, 4.892, 14.532], [5.598, 1.404, 5.673], [8.325, 9.05, 8.988], [6.651, 0.181, 5.938], [6.735, 7.722, 7.244], [9.37, 0.597, 7.69], [4.728, 1.461, 12.727], [8.494, 4.187, 7.383], [1.124, 5.967, 8.162], [9.398, 8.479, 6.737], [2.342, 7.92, 7.015], [1.857, 1.486, 6.648], [9.526, 3.95, 10.0], [4.156, 1.235, 10.16], [1.496, 8.988, 12.443], [10.209, 5.553, 13.918], [7.057, 4.287, 8.084], [1.923, 2.612, 12.094], [2.818, 5.676, 5.945], [5.484, 4.293, 8.428], [3.107, 6.962, 12.658], [4.62, 2.615, 6.171], [8.17, 0.663, 5.501], [8.886, 5.684, 6.967], [5.362, 8.731, 10.975], [0.183, 0.843, 12.721], [5.915, 7.543, 11.842], [1.88, 10.378, 6.416], [3.746, 8.946, 11.182], [10.199, 2.661, 10.706], [1.23, 5.89, 9.804], [4.791, 5.529, 7.634], [1.872, 4.227, 12.208], [6.015, 10.168, 11.344], [1.972, 9.331, 7.65], [1.638, 6.504, 6.695], [8.07, 4.227, 10.608], [0.417, 4.602, 12.796], [6.586, 3.754, 11.056], [9.27, 1.555, 6.366], [6.573, 7.714, 5.624], [1.734, 7.32, 10.368], [0.367, 1.914, 6.09], [4.869, 4.063, 5.439], [6.524, 2.144, 10.86], [4.868, 2.918, 7.773], [9.285, 6.987, 6.085], [3.149, 9.836, 8.642], [6.384, 4.172, 12.575], [9.59, 3.572, 8.411], [6.321, 9.27, 5.152], [5.345, 1.129, 11.268], [9.541, 9.507, 7.993], [1.6, 0.689, 10.5], [3.066, 2.214, 5.851], [2.139, 4.823, 10.705], [0.346, 6.641, 5.693], [5.06, 7.665, 19.254], [8.421, 5.281, 19.544], [10.221, 0.983, 19.935], [3.224, 1.437, 22.116], [6.668, 1.252, 19.975], [8.474, 10.529, 21.638], [4.841, 10.863, 19.285], [6.722, 8.124, 23.651], [10.253, 2.546, 18.097], [1.197, 3.5, 16.974], [10.238, 6.546, 19.968], [4.869, 4.234, 19.63], [10.223, 6.685, 22.128], [3.22, 5.311, 23.601], [8.477, 4.02, 23.224], [4.969, 7.88, 17.2], [4.975, 9.272, 23.222], [6.298, 9.383, 19.07], [1.475, 7.801, 21.835], [4.972, 2.555, 21.831], [4.974, 7.803, 21.833], [3.221, 10.561, 23.584], [3.329, 1.916, 15.275], [8.245, 10.482, 19.547], [1.395, 1.271, 17.949], [2.903, 3.879, 19.237], [8.53, 1.179, 17.964], [9.725, 8.404, 16.213], [10.222, 8.123, 23.65], [3.224, 6.684, 22.128], [3.174, 1.243, 20.077], [1.567, 5.328, 19.531], [5.048, 5.691, 18.382], [1.121, 8.965, 18.491], [6.723, 6.687, 22.125], [3.071, 2.355, 17.169], [10.227, 2.87, 23.644], [6.408, 1.474, 16.015], [8.474, 9.275, 23.223], [6.415, 4.232, 16.36], [8.479, 5.279, 21.645], [1.478, 2.555, 21.826], [1.469, 10.526, 21.637], [4.955, 2.564, 18.344], [6.726, 10.567, 23.594], [3.847, 10.883, 17.528], [4.979, 10.528, 21.638], [10.228, 5.313, 23.602], [1.598, 10.552, 19.532], [3.224, 2.867, 23.651], [6.958, 3.94, 19.337], [1.442, 6.305, 17.747], [4.969, 5.277, 21.645], [4.973, 4.02, 23.226], [8.776, 6.078, 17.733], [6.724, 5.314, 23.596], [6.954, 2.537, 17.511], [10.163, 7.647, 17.95], [5.095, 5.965, 16.345], [3.254, 6.484, 20.052], [8.472, 7.804, 21.834], [10.226, 1.436, 22.118], [6.724, 2.873, 23.647], [1.474, 9.27, 23.222], [6.724, 1.438, 22.119], [3.226, 8.121, 23.654], [10.223, 10.565, 23.593], [8.475, 2.554, 21.831], [3.668, 9.154, 19.482], [6.973, 6.669, 15.824], [1.476, 4.019, 23.224], [1.474, 5.275, 21.643], [2.976, 4.57, 13.379], [10.249, 4.006, 19.442], [8.775, 3.508, 17.084], [1.705, 9.78, 15.078], [8.142, 5.119, 16.226], [7.259, 6.625, 13.313], [5.321, 3.005, 14.412], [7.36, 9.01, 16.332], [9.7, 6.904, 13.192], [2.6, 0.525, 13.455], [1.879, 5.129, 16.308], [6.804, 6.647, 20.043], [3.622, 4.359, 16.404], [0.76, 5.84, 15.085], [5.101, 5.696, 14.216], [2.751, 8.866, 16.754], [10.129, 9.127, 13.894], [7.762, 8.873, 14.231], [3.221, 6.691, 15.356], [8.788, 8.822, 18.722]]}, "run_times": ["melt and quench of 2 cells with the learned potential PET-MAD, 64 runs (164 atoms): 2,234 to 7,259 s each on 4 vCPUs (AMD EPYC, Intel Xeon).", "r²SCAN relaxation, 128 runs (164 atoms): 120 to 1,363 s each on 16 vCPUs (AMD EPYC, Intel Xeon).", "HSE06 single point, 4 runs (164 atoms): 431 to 812 s each on 16 vCPUs (AMD EPYC, Intel Xeon)."]}